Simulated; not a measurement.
{"material": "amorphous SiO₂/largely crystalline HfO₂ with an oxide layer of 75% Ba and 25% Nb", "family": "dipole layers between amorphous silica and largely crystalline hafnia", "design": {"dopant": "Nb", "codopant": "Ba", "share": 75}, "added_cations_1e14_per_cm2": {"Ba": 5.44, "Nb": 1.81}, "method": "Learned potentials made this structure. NEP89 quenched the two films, and PET-MAD relaxed them, and then, with every mass set to 25 u, melted the middle of the stack at 5000 K, held it at 3200 K for 4.5 ps, cooled it to 1400 K in 9 ps and then to 100 K, and relaxed it. r²SCAN at 500 eV (PAW, Γ point, dipole correction) then relaxed it for up to 12 steps, towards 0.12 eV/Å. Atoms tagged 0 stayed where the potentials put them, and those tagged 2 moved as one body. The undoped stacks' and crystalline oxides' values were calculated beforehand in the DFT code, with the same PAW files. A threshold shift is the vacuum step of a blank, which is the same stack with a layer of HfO₂, less this stack's.", "check_against_measurements": "This method missed its check: for six elements, differences between mean shifts were 0.32 V off, where 0.25 was allowed and predicting no change gives 0.44. That supports a large change's direction, and not its size. The other quantities are unchecked. No measured shift was compared for Ba. No measured shift was compared for Nb.", "limits": "There is no silicon channel, gate metal or fixed charge, and the layer was put at the interface by hand. The potentials have no explicit long-range electrostatics. PET-MAD's energies favour large dipoles more than r²SCAN's do, so it probably exaggerates differences between layers. The slab's free faces can set its gap. The melt's height is fixed by an assumed volume for each oxide, which the added thickness mostly repeats.", "note": "This is one small glass. Its step scatters from glass to glass by 0.6 to 1.2 V, depending on the layer, so only the mean of many is a prediction. A state's shares are as the DFT code divides it among the atoms, and another division would give other shares.", "zero_of_the_shifts": "The blank only adds HfO₂ to HfO₂, which should shift nothing, yet its vacuum step lies 0.26 ± 0.05 V from that of the stack with no layer, for an unknown cause. So the zero of these shifts is unsure by about that much, and those from the blank were mostly more negative than the measured ones.", "threshold_shift_of_all_cells_V": {"mean": -1.18, "standard_error": 0.075, "cells": 127, "mean_from_the_stack_with_no_layer": -0.92}, "r2SCAN": {"vacuum_step_hafnia_less_silica_eV": -0.474, "slab_gap_eV": 3.843, "highest_filled_state_shares": {"O": 0.96, "Si": 0.0, "Hf": 0.04, "Ba": 0.0, "Nb": 0.0}, "lowest_empty_state_shares": {"O": 0.32, "Si": 0.01, "Hf": 0.04, "Ba": 0.01, "Nb": 0.61}, "threshold_shift_V": -1.07, "largest_force_left_eV_per_angstrom": 0.091, "dopants": {"Ba": {"effective_coordination_number": 6.2, "oxygen_bond_angstrom": 2.774, "share_of_its_oxygens_on_Si": 0.42, "share_of_its_oxygens_on_Hf": 0.55}, "Nb": {"effective_coordination_number": 4.83, "oxygen_bond_angstrom": 1.932, "share_of_its_oxygens_on_Si": 0.45, "share_of_its_oxygens_on_Hf": 0.45}}, "Si_O_Si_bridges": 44, "oxygens_on_one_Si": 9, "O_O_bonds": 0}, "structure_from_the_learned_potentials": {"cell_angstrom": [10.5, 10.5, 30.0], "elements": "O Si Si Si O O O Si O O O O O O O Si O O Si Si O O Si O O Si O O Si O Si O Si O Si O O O Si O O O O O Si Si O O O Si O O O O Si O O Si O O O O O Si O Si O Si Si Si O O O O O Hf O Hf O O Hf Hf Hf Hf Hf O O O Hf O O O O Hf O Hf O O O O O O O O O O O O O Hf O Hf Hf O Hf Hf O O O O Hf Hf O O O Hf O O Hf O Hf Hf Hf O O O Hf O O O O Hf O O O Ba O Ba O Ba O Ba O O O Ba O O Ba Nb Nb O O", "tags": "1110101001101010110001001000111010000111111011110110101010000101001110101111211111112121212222212212122212221221222111112111222111222211221221211111111111111111111", "positions_angstrom": [[0.44, 8.193, 12.872], [6.042, 9.475, 10.407], [1.867, 8.167, 12.015], [6.634, 8.382, 7.585], [3.941, 8.782, 14.976], [3.826, 2.789, 8.9], [6.694, 0.316, 11.073], [9.465, 2.589, 8.353], [0.504, 2.255, 7.889], [8.307, 7.28, 12.98], [1.444, 7.849, 10.446], [0.215, 10.23, 7.846], [4.756, 10.452, 12.744], [9.564, 5.928, 6.166], [4.435, 9.674, 10.274], [0.152, 10.073, 6.211], [0.077, 3.534, 11.565], [7.91, 3.871, 11.047], [8.408, 1.641, 5.916], [4.251, 2.934, 7.36], [5.741, 6.997, 7.587], [1.093, 0.732, 10.029], [5.97, 5.375, 7.508], [7.142, 5.053, 6.444], [6.403, 5.788, 11.576], [5.689, 0.572, 6.178], [8.088, 7.968, 7.042], [10.138, 7.206, 8.476], [9.141, 2.854, 11.298], [0.977, 5.829, 12.3], [6.511, 4.515, 10.568], [8.391, 1.663, 7.551], [3.791, 2.992, 10.5], [6.766, 9.087, 9.027], [2.854, 0.858, 6.224], [1.548, 0.157, 5.552], [4.211, 0.313, 5.508], [9.199, 2.117, 9.848], [0.291, 6.786, 9.892], [3.677, 6.149, 14.924], [5.226, 3.6, 10.938], [9.422, 1.484, 17.558], [2.665, 3.973, 11.142], [4.683, 4.481, 7.061], [10.001, 6.76, 12.74], [4.074, 7.435, 14.082], [5.692, 7.276, 13.612], [9.969, 5.992, 14.246], [3.076, 2.492, 6.299], [8.864, 4.991, 14.98], [0.924, 5.306, 9.752], [6.43, 4.784, 8.944], [9.619, 6.858, 11.026], [9.149, 4.119, 7.956], [6.799, 7.127, 12.408], [2.651, 0.53, 7.834], [3.187, 7.511, 12.674], [9.586, 7.378, 6.942], [9.504, 0.503, 5.518], [8.792, 3.213, 5.517], [6.974, 1.133, 5.327], [3.516, 1.564, 11.217], [6.045, 9.573, 6.672], [3.706, 10.491, 11.488], [5.433, 1.809, 7.215], [8.686, 4.574, 6.462], [2.325, 9.782, 11.986], [6.265, 0.608, 12.688], [1.195, 4.64, 11.225], [1.196, 0.878, 8.468], [7.514, 5.765, 15.307], [10.424, 8.464, 6.045], [8.259, 2.296, 21.125], [4.0, 1.213, 18.162], [1.451, 5.16, 21.203], [10.117, 4.992, 20.652], [10.178, 1.264, 22.857], [3.269, 4.92, 20.486], [7.214, 7.49, 18.68], [7.989, 5.062, 20.468], [3.034, 2.85, 17.168], [0.543, 10.156, 20.96], [9.122, 7.95, 19.091], [6.616, 6.641, 20.398], [6.678, 5.043, 24.246], [1.443, 8.324, 21.027], [4.93, 8.995, 24.61], [4.887, 3.494, 16.79], [4.93, 7.627, 23.14], [5.369, 5.012, 20.408], [3.174, 3.792, 22.66], [6.678, 6.511, 22.851], [10.182, 3.792, 22.663], [10.178, 5.041, 24.249], [3.176, 1.263, 22.855], [5.934, 1.816, 17.179], [4.925, 3.746, 24.611], [1.431, 8.992, 24.612], [10.275, 6.415, 19.257], [10.177, 6.511, 22.856], [4.22, 10.185, 20.373], [1.43, 3.745, 24.623], [1.427, 0.934, 24.672], [8.428, 0.938, 24.671], [6.376, 2.146, 13.079], [8.424, 6.19, 24.67], [6.685, 3.79, 22.663], [4.929, 0.936, 24.664], [4.964, 2.317, 21.017], [4.929, 2.377, 23.139], [6.686, 9.04, 22.657], [3.726, 10.049, 16.565], [1.428, 7.626, 23.137], [1.427, 6.188, 24.67], [8.429, 7.628, 23.138], [3.246, 8.454, 19.943], [1.642, 10.092, 19.232], [1.61, 9.875, 16.282], [3.044, 6.469, 19.352], [10.272, 3.62, 19.259], [10.178, 10.288, 24.243], [3.345, 1.408, 20.114], [9.544, 9.911, 19.712], [4.98, 7.683, 20.966], [3.18, 6.512, 22.855], [6.68, 10.292, 24.242], [10.18, 9.041, 22.656], [7.199, 2.249, 15.714], [0.308, 10.425, 17.674], [8.294, 7.705, 21.035], [1.427, 2.379, 23.146], [8.43, 2.381, 23.144], [3.177, 10.288, 24.242], [8.433, 3.746, 24.621], [9.678, 8.713, 17.317], [6.502, 8.316, 11.386], [3.177, 5.041, 24.247], [6.682, 1.263, 22.852], [9.45, 4.312, 16.358], [4.93, 6.188, 24.673], [8.432, 8.995, 24.613], [6.764, 3.405, 20.49], [3.177, 9.04, 22.655], [1.498, 1.473, 21.053], [5.769, 10.365, 16.706], [7.387, 8.419, 15.717], [1.335, 1.747, 17.616], [5.565, 4.338, 14.423], [8.638, 3.709, 13.956], [1.889, 6.741, 16.816], [9.68, 0.995, 14.957], [1.502, 0.886, 14.057], [3.369, 1.476, 15.665], [9.047, 1.621, 12.309], [3.564, 8.67, 17.982], [6.818, 10.433, 20.442], [3.04, 3.391, 19.261], [1.525, 4.096, 16.775], [9.542, 9.989, 10.664], [10.383, 3.093, 17.514], [8.235, 1.791, 14.228], [7.339, 10.433, 13.71], [6.762, 2.251, 18.863]]}, "structure_after_r2SCAN": {"cell_angstrom": [10.5, 10.5, 30.0], "elements": "O Si Si Si O O O Si O O O O O O O Si O O Si Si O O Si O O Si O O Si O Si O Si O Si O O O Si O O O O O Si Si O O O Si O O O O Si O O Si O O O O O Si O Si O Si Si Si O O O O O Hf O Hf O O Hf Hf Hf Hf Hf O O O Hf O O O O Hf O Hf O O O O O O O O O O O O O Hf O Hf Hf O Hf Hf O O O O Hf Hf O O O Hf O O Hf O Hf Hf Hf O O O Hf O O O O Hf O O O Ba O Ba O Ba O Ba O O O Ba O O Ba Nb Nb O O", "tags": "1110101001101010110001001000111010000111111011110110101010000101001110101111211111112121212222212212122212221221222111112111222111222211221221211111111111111111111", "positions_angstrom": [[0.419, 8.126, 12.864], [6.017, 9.428, 10.409], [1.855, 8.092, 12.015], [6.634, 8.382, 7.585], [4.051, 8.633, 15.006], [3.826, 2.789, 8.9], [6.66, 0.261, 11.089], [9.465, 2.589, 8.353], [0.504, 2.255, 7.889], [8.292, 7.239, 12.958], [1.441, 7.786, 10.44], [0.215, 10.23, 7.846], [4.71, 10.38, 12.742], [9.564, 5.928, 6.166], [4.409, 9.619, 10.257], [0.152, 10.073, 6.211], [0.02, 3.532, 11.585], [7.882, 3.8, 10.994], [8.408, 1.641, 5.916], [4.251, 2.934, 7.36], [5.741, 6.997, 7.587], [1.121, 0.723, 10.026], [5.97, 5.375, 7.508], [7.142, 5.053, 6.444], [6.418, 5.739, 11.548], [5.689, 0.572, 6.178], [8.088, 7.968, 7.042], [10.138, 7.206, 8.476], [9.113, 2.809, 11.289], [0.998, 5.8, 12.275], [6.494, 4.47, 10.556], [8.391, 1.663, 7.551], [3.779, 2.947, 10.501], [6.766, 9.087, 9.027], [2.854, 0.858, 6.224], [1.548, 0.157, 5.552], [4.211, 0.313, 5.508], [9.234, 2.086, 9.838], [0.285, 6.734, 9.879], [3.645, 6.012, 14.884], [5.204, 3.573, 10.932], [9.458, 1.121, 17.592], [2.634, 3.907, 11.137], [4.683, 4.481, 7.061], [9.978, 6.694, 12.711], [4.08, 7.31, 14.083], [5.69, 7.134, 13.608], [9.92, 5.845, 14.156], [3.076, 2.492, 6.299], [8.835, 4.852, 14.914], [0.904, 5.248, 9.737], [6.43, 4.784, 8.944], [9.606, 6.782, 11.009], [9.149, 4.119, 7.956], [6.783, 7.064, 12.394], [2.651, 0.53, 7.834], [3.181, 7.469, 12.69], [9.586, 7.378, 6.942], [9.504, 0.503, 5.518], [8.792, 3.213, 5.517], [6.974, 1.133, 5.327], [3.532, 1.51, 11.193], [6.045, 9.573, 6.672], [3.673, 10.434, 11.468], [5.433, 1.809, 7.215], [8.686, 4.574, 6.462], [2.293, 9.714, 11.966], [6.217, 0.548, 12.694], [1.173, 4.59, 11.218], [1.196, 0.878, 8.468], [7.526, 5.639, 15.348], [10.424, 8.464, 6.045], [8.302, 1.918, 21.069], [3.94, 0.876, 18.229], [1.45, 4.777, 21.183], [10.159, 4.5, 20.532], [10.222, 0.878, 22.825], [3.295, 4.532, 20.539], [7.281, 7.12, 18.653], [8.042, 4.667, 20.418], [3.047, 2.563, 17.278], [0.531, 9.853, 20.959], [9.181, 7.562, 19.078], [6.686, 6.248, 20.369], [6.722, 4.657, 24.213], [1.471, 8.04, 20.946], [4.973, 8.609, 24.578], [4.826, 3.304, 16.862], [4.974, 7.241, 23.108], [5.409, 4.643, 20.399], [3.218, 3.406, 22.628], [6.722, 6.124, 22.819], [10.225, 3.406, 22.631], [10.222, 4.655, 24.216], [3.22, 0.877, 22.822], [5.864, 1.54, 17.082], [4.969, 3.359, 24.578], [1.475, 8.605, 24.579], [10.308, 6.003, 19.215], [10.221, 6.125, 22.823], [4.254, 9.82, 20.411], [1.474, 3.358, 24.59], [1.471, 0.548, 24.64], [8.472, 0.552, 24.639], [6.302, 2.081, 13.082], [8.468, 5.803, 24.637], [6.729, 3.404, 22.63], [4.973, 0.55, 24.632], [5.01, 1.948, 21.0], [4.972, 1.99, 23.107], [6.729, 8.654, 22.624], [3.815, 9.715, 16.716], [1.471, 7.24, 23.105], [1.471, 5.802, 24.637], [8.473, 7.242, 23.105], [3.337, 8.052, 20.04], [1.654, 10.007, 19.23], [1.725, 9.466, 16.343], [3.089, 6.086, 19.418], [10.376, 3.224, 19.066], [10.222, 9.902, 24.211], [3.347, 1.023, 20.179], [9.577, 9.533, 19.7], [5.059, 7.303, 20.956], [3.224, 6.126, 22.823], [6.724, 9.905, 24.209], [10.224, 8.654, 22.624], [7.195, 2.067, 15.719], [0.356, 10.107, 17.683], [8.353, 7.318, 21.001], [1.471, 1.993, 23.114], [8.474, 1.994, 23.112], [3.221, 9.902, 24.209], [8.477, 3.36, 24.589], [9.777, 8.373, 17.319], [6.44, 8.253, 11.385], [3.221, 4.654, 24.214], [6.726, 0.876, 22.82], [9.487, 4.08, 16.21], [4.974, 5.802, 24.64], [8.475, 8.608, 24.581], [6.785, 3.024, 20.447], [3.221, 8.654, 22.622], [1.497, 1.184, 21.09], [5.857, 10.034, 16.887], [7.415, 8.214, 15.739], [1.301, 1.401, 17.052], [5.532, 4.209, 14.515], [8.471, 3.641, 13.856], [1.896, 6.453, 16.916], [9.796, 1.145, 14.897], [1.726, 0.576, 14.316], [3.738, 1.161, 15.791], [8.981, 1.551, 12.26], [3.616, 8.298, 18.088], [6.836, 10.077, 20.337], [2.99, 3.005, 19.32], [1.566, 3.831, 16.829], [9.588, 9.964, 10.711], [10.371, 2.753, 17.287], [8.232, 1.709, 14.195], [7.329, 10.384, 13.7], [6.695, 1.938, 18.784]]}, "run_times": ["melt and quench of 2 cells with the learned potential PET-MAD, 64 runs (163 atoms): 2,901 to 10,385 s each on 4 vCPUs (AMD EPYC, Intel Xeon).", "r²SCAN relaxation, 127 runs (163 atoms): 127 to 1,508 s each on 16 vCPUs (AMD EPYC, Intel Xeon).", "HSE06 single point, 4 runs (163 atoms): 476 to 915 s each on 16 vCPUs (AMD EPYC, Intel Xeon)."]}